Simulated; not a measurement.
{"material": "ZrSi on α-Ga₂O₃(11-20)", "family": "contacts to zinc oxide and gallium oxide", "design": {"semiconductor": "alpha-Ga2O3", "face": "(11-20)", "contact": "ZrSi"}, "name": "ZrSi on α-Ga₂O₃(11-20)", "semiconductor": "alpha-Ga2O3", "semiconductor_face": "(11-20)", "contact": "ZrSi", "contact_structure": "FeB type", "contact_space_group": "Pnma", "spin": "none, so any magnetic order is left out", "terminating_element": null, "segregated_element": null, "method": "Periodic cells of alternating semiconductor and contact, each with two interfaces and its own orientation of the contact, which takes the strain. The learned potential PET-MAD chose each cell's endings and arrangement. Our DFT code then relaxed all but the semiconductor's middle in r²SCAN (PAW, 480 eV). A barrier joins r²SCAN's Fermi level to the bulk's HSE06 band edges through the electrostatic potential in that middle, with spin–orbit coupling in the valence edge. It and the interface energy are means of the cell's two interfaces. The interface energy is against the bulk semiconductor and the strained contact, whose strain energy is the learned potential's, at the chemical potentials given, which are in the middle of any range that is left free, and against the pure element for any added atoms. That with no reservoir has each cell at the potentials that favour it least, of those that the two crystals allow. A relaxation has settled once its forces are under 0.12 eV/Å and the next step promises under 0.03 eV, or once they are under 0.35 eV/Å and two steps have gained under 0.03 eV.", "check_against_measurements": {"summary": "This method failed its comparison with measurements on such contacts. Against published electron barriers of 28 contacts on ZnO and β-Ga₂O₃, it was 0.57 eV off (root mean square), and 0.28 eV too low on average. The difference between two contacts was 0.75 eV off, which is worse than the 0.25 eV of predicting none, as it makes barriers vary with the metal far more than measured ones do. Compounds and interface energies are unchecked. That comparison came before the search was made to favour stoichiometric faces, and a rerun of most of its cases was still worse than predicting none. The calculated gaps of ZnO and β-Ga₂O₃ are only 2.50 and 4.19 eV, against a measured 3.35 (as quoted in Allen's thesis, University of Canterbury, 2008) and 4.88 (as quoted by Mock et al., Physical Review B 96, 245205, 2017), so hole barriers are probably too low. So these values are this method's, and aren't known to be a real contact's.", "properties": {}}, "notes": ["every interface is clean and at 0 K; the search lets the outer 3 to 4 Å of each crystal mix, which for a reactive metal can take up most or all of the contact, as that may be only 11 Å thick", "the search is short and can miss the lowest arrangement, and the barriers have no image lowering or band bending", "the k-mesh is shifted to leave out the zone's centre, so states at a band's very edge aren't sampled; a negative barrier means that the Fermi level lies in the band, and its size is rough", "VASP supplied the band edges' small steps from the k-mesh to the true extrema, and the spin–orbit shift", "in choosing the cells, any more or less O than a stoichiometric face has was priced at whichever end of the semiconductor's range of chemical potentials favours it least"], "caution": "Some of these results are doubtful; see the notes after them.", "electron_barrier_eV": 0.43, "hole_barrier_eV": 4.2, "hse06_band_gap_eV": 4.62, "interface_energy_J_per_m2": -3.15, "interface_energy_with_no_reservoir_J_per_m2": 0.52, "values_are": "means over the cells", "cells_without_a_result": 0, "barrier_standard_error_eV": 0.27, "barrier_standard_error_is": "from the 0.27 eV by which such a contact's cells usually scatter", "chemical_potentials_against_the_elements_eV": {"Ga": -2.59, "O": -1.72, "Zr": -0.99, "Si": -0.99}, "cells": [{"contact_face": "(100)", "contact_strains_percent": [2.9, -6.8], "area_angstrom2": 38.7, "formula": "Ga32O56Si16Zr20", "electron_barrier_eV": 0.43, "hole_barrier_eV": 4.2, "interface_energy_J_per_m2": -3.15, "k_mesh": [6, 4, 1], "largest_force_eV_per_angstrom": 0.108, "relaxation_settled": true, "thickest_mixed_layer_angstrom": 0.9, "contact_atoms": 36, "contact_atoms_over_3.6_angstrom_from_the_semiconductors": 21, "structure_from_the_learned_potential": {"lattice_angstrom": [[5.325, 0.0, 0.0], [0.659, 7.264, 0.0], [-2.189, -2.977, 38.862]], "species": ["Si", "Si", "Si", "Si", "Zr", "Zr", "Zr", "Zr", "O", "O", "O", "O", "O", "O", "Ga", "Ga", "Ga", "Ga", "O", "O", "O", "O", "O", "O", "Ga", "Ga", "Ga", "Ga", "O", "O", "O", "O", "O", "O", "Ga", "Ga", "Ga", "Ga", "O", "O", "O", "O", "O", "O", "Ga", "Ga", "Ga", "Ga", "O", "O", "O", "O", "O", "O", "Ga", "Ga", "Ga", "Ga", "O", "O", "O", "O", "O", "O", "Ga", "Ga", "Ga", "Ga", "O", "O", "O", "O", "O", "O", "Ga", "Ga", "Ga", "Ga", "O", "O", "O", "O", "O", "O", "Ga", "Ga", "Ga", "Ga", "O", "O", "O", "O", "O", "Zr", "Zr", "O", "O", "O", "Zr", "Zr", "Si", "Si", "Si", "Si", "Zr", "Zr", "Zr", "Zr", "Si", "Si", "Si", "Si", "Zr", "Zr", "Zr", "Zr", "Si", "Si", "Si", "Si", "Zr", "Zr", "Zr", "Zr"], "cartesian_positions_angstrom": [[0.346, 2.845, -13.699], [0.644, 6.419, -13.689], [4.274, 4.655, -13.275], [3.906, 0.976, -13.185], [1.396, 1.034, -11.993], [1.744, 4.678, -11.861], [4.172, 2.811, -11.242], [4.319, 6.337, -11.239], [2.281, 6.556, -10.698], [3.602, 4.493, -10.289], [0.283, 1.728, -10.285], [2.937, 1.774, -9.814], [1.022, 4.297, -9.672], [5.14, 6.612, -9.424], [1.45, 2.542, -8.846], [1.685, 6.18, -8.822], [4.344, 1.081, -8.636], [4.625, 4.653, -8.616], [0.926, 0.699, -8.026], [4.784, 2.879, -7.978], [3.111, 5.459, -7.793], [5.797, 5.435, -7.241], [2.128, 2.926, -7.083], [3.534, 0.701, -6.983], [1.948, 4.676, -6.249], [1.624, 1.052, -6.255], [4.33, 6.22, -6.202], [4.007, 2.581, -6.204], [3.857, 4.358, -5.511], [2.433, 6.548, -5.503], [5.493, 1.817, -5.284], [2.825, 1.825, -4.751], [1.194, 4.338, -4.528], [5.112, 6.554, -4.508], [1.357, 2.582, -3.738], [4.298, 1.05, -3.738], [4.627, 4.682, -3.738], [1.687, 6.214, -3.738], [0.873, 0.713, -2.982], [4.781, 2.919, -2.982], [3.157, 5.448, -2.76], [5.819, 5.448, -2.225], [3.536, 0.713, -2.003], [2.119, 2.919, -2.003], [4.349, 6.214, -1.246], [1.965, 4.682, -1.246], [1.635, 1.05, -1.246], [4.019, 2.582, -1.246], [3.865, 4.345, -0.489], [2.449, 6.551, -0.489], [5.49, 1.816, -0.267], [2.827, 1.816, 0.267], [1.203, 4.345, 0.489], [5.111, 6.551, 0.489], [1.357, 2.582, 1.246], [4.298, 1.05, 1.246], [4.627, 4.682, 1.246], [1.687, 6.214, 1.246], [0.873, 0.713, 2.003], [4.781, 2.919, 2.003], [3.157, 5.448, 2.225], [0.494, 5.448, 2.76], [3.536, 0.713, 2.982], [2.119, 2.919, 2.982], [4.349, 6.214, 3.738], [1.965, 4.682, 3.738], [1.635, 1.05, 3.738], [4.019, 2.582, 3.738], [3.866, 4.338, 4.508], [2.463, 6.551, 4.528], [5.492, 1.821, 4.731], [2.831, 1.828, 5.302], [1.226, 4.351, 5.53], [5.128, 6.519, 5.509], [4.316, 1.026, 6.183], [4.631, 4.705, 6.211], [1.379, 2.597, 6.261], [1.735, 6.153, 6.269], [0.849, 0.694, 6.942], [4.831, 2.946, 6.96], [3.206, 5.424, 7.244], [0.531, 5.452, 7.928], [3.502, 0.771, 7.985], [2.108, 2.886, 8.181], [4.024, 2.622, 8.588], [1.537, 0.957, 8.643], [4.3, 6.258, 8.72], [1.928, 4.742, 9.063], [2.529, 6.595, 9.512], [3.876, 4.29, 9.527], [5.388, 1.712, 9.577], [5.055, 6.545, 10.58], [1.267, 4.012, 10.813], [4.765, 4.644, 11.354], [5.011, 1.022, 11.43], [3.873, 2.669, 11.616], [1.612, 1.272, 11.981], [3.004, 5.245, 12.248], [2.206, 3.306, 12.76], [2.742, 6.953, 13.316], [5.327, 7.102, 14.158], [4.977, 3.539, 14.147], [1.286, 5.204, 14.905], [0.891, 1.707, 14.894], [3.466, 1.714, 15.837], [3.849, 5.309, 15.93], [1.312, 7.145, 16.875], [0.955, 3.513, 16.963], [4.078, 7.119, 17.868], [3.707, 3.453, 17.894], [2.103, 1.672, 18.492], [2.444, 5.326, 18.497], [4.854, 1.637, 19.474], [5.18, 5.276, 19.463], [2.689, 7.089, 20.528], [2.348, 3.452, 20.521], [5.26, 7.127, 21.5], [4.924, 3.508, 21.496], [0.896, 1.655, 22.097], [1.244, 5.289, 22.098], [3.483, 1.702, 23.078], [3.816, 5.329, 23.117], [1.314, 7.14, 24.121], [0.964, 3.524, 24.106]]}, "structure_relaxed_in_r2scan": {"lattice_angstrom": [[5.325, 0.0, 0.0], [0.659, 7.264, 0.0], [-2.285, -3.053, 38.726]], "species": ["Si", "Si", "Si", "Si", "Zr", "Zr", "Zr", "Zr", "O", "O", "O", "O", "O", "O", "Ga", "Ga", "Ga", "Ga", "O", "O", "O", "O", "O", "O", "Ga", "Ga", "Ga", "Ga", "O", "O", "O", "O", "O", "O", "Ga", "Ga", "Ga", "Ga", "O", "O", "O", "O", "O", "O", "Ga", "Ga", "Ga", "Ga", "O", "O", "O", "O", "O", "O", "Ga", "Ga", "Ga", "Ga", "O", "O", "O", "O", "O", "O", "Ga", "Ga", "Ga", "Ga", "O", "O", "O", "O", "O", "O", "Ga", "Ga", "Ga", "Ga", "O", "O", "O", "O", "O", "O", "Ga", "Ga", "Ga", "Ga", "O", "O", "O", "O", "O", "Zr", "Zr", "O", "O", "O", "Zr", "Zr", "Si", "Si", "Si", "Si", "Zr", "Zr", "Zr", "Zr", "Si", "Si", "Si", "Si", "Zr", "Zr", "Zr", "Zr", "Si", "Si", "Si", "Si", "Zr", "Zr", "Zr", "Zr"], "cartesian_positions_angstrom": [[0.42, 2.842, -13.664], [0.728, 6.471, -13.631], [4.349, 4.668, -13.251], [3.94, 0.994, -13.148], [1.502, 1.09, -11.855], [1.76, 4.674, -11.794], [4.242, 2.865, -11.27], [4.346, 6.364, -11.242], [2.286, 6.568, -10.626], [3.609, 4.504, -10.28], [0.241, 1.705, -10.211], [2.906, 1.779, -9.818], [1.038, 4.291, -9.615], [5.13, 6.577, -9.351], [1.45, 2.539, -8.82], [1.69, 6.194, -8.806], [4.331, 1.091, -8.664], [4.629, 4.67, -8.624], [0.921, 0.696, -7.981], [4.767, 2.893, -7.948], [3.106, 5.451, -7.748], [5.79, 5.423, -7.185], [2.118, 2.915, -7.032], [3.54, 0.711, -6.961], [1.947, 4.675, -6.244], [1.627, 1.052, -6.249], [4.331, 6.221, -6.205], [4.01, 2.581, -6.208], [3.849, 4.35, -5.475], [2.441, 6.554, -5.472], [5.493, 1.817, -5.251], [2.828, 1.826, -4.717], [1.196, 4.343, -4.498], [5.107, 6.55, -4.484], [1.357, 2.582, -3.738], [4.298, 1.05, -3.738], [4.627, 4.682, -3.738], [1.687, 6.214, -3.738], [0.873, 0.713, -2.982], [4.781, 2.919, -2.982], [3.157, 5.448, -2.76], [5.819, 5.448, -2.225], [3.536, 0.713, -2.003], [2.119, 2.919, -2.003], [4.349, 6.214, -1.246], [1.965, 4.682, -1.246], [1.635, 1.05, -1.246], [4.019, 2.582, -1.246], [3.865, 4.345, -0.489], [2.449, 6.551, -0.489], [5.49, 1.816, -0.267], [2.827, 1.816, 0.267], [1.203, 4.345, 0.489], [5.111, 6.551, 0.489], [1.357, 2.582, 1.246], [4.298, 1.05, 1.246], [4.627, 4.682, 1.246], [1.687, 6.214, 1.246], [0.873, 0.713, 2.003], [4.781, 2.919, 2.003], [3.157, 5.448, 2.225], [0.494, 5.448, 2.76], [3.536, 0.713, 2.982], [2.119, 2.919, 2.982], [4.349, 6.214, 3.738], [1.965, 4.682, 3.738], [1.635, 1.05, 3.738], [4.019, 2.582, 3.738], [3.877, 4.343, 4.479], [2.464, 6.548, 4.501], [5.49, 1.82, 4.7], [2.832, 1.831, 5.274], [1.235, 4.344, 5.504], [5.146, 6.531, 5.471], [4.318, 1.029, 6.186], [4.654, 4.708, 6.203], [1.392, 2.601, 6.278], [1.741, 6.158, 6.275], [0.856, 0.711, 6.913], [4.828, 2.943, 6.933], [3.231, 5.448, 7.169], [0.545, 5.454, 7.854], [3.494, 0.775, 7.942], [2.108, 2.887, 8.148], [4.033, 2.631, 8.59], [1.5, 0.969, 8.647], [4.293, 6.262, 8.69], [1.911, 4.744, 9.077], [2.51, 6.591, 9.438], [3.877, 4.342, 9.437], [5.37, 1.712, 9.556], [5.022, 6.56, 10.506], [1.255, 4.041, 10.754], [4.753, 4.658, 11.318], [4.927, 1.032, 11.458], [3.806, 2.706, 11.428], [1.559, 1.265, 11.884], [3.012, 5.174, 12.262], [2.211, 3.206, 12.71], [2.663, 6.922, 13.229], [5.278, 7.046, 14.055], [4.951, 3.475, 14.082], [1.235, 5.173, 14.834], [0.876, 1.637, 14.843], [3.427, 1.646, 15.778], [3.811, 5.265, 15.87], [1.272, 7.084, 16.827], [0.95, 3.456, 16.881], [4.053, 7.068, 17.804], [3.701, 3.408, 17.806], [2.071, 1.616, 18.434], [2.418, 5.263, 18.436], [4.826, 1.591, 19.383], [5.155, 5.225, 19.381], [2.652, 7.029, 20.468], [2.32, 3.397, 20.462], [5.232, 7.077, 21.414], [4.891, 3.447, 21.408], [0.887, 1.616, 22.021], [1.222, 5.244, 22.011], [3.467, 1.65, 23.012], [3.786, 5.272, 23.003], [1.323, 7.084, 24.011], [0.939, 3.484, 24.009]]}}], "notes_on_the_results": {"notes": ["in cell 1 one or more of the contact's atoms have at least four O neighbours, as in their oxide, which the mixed layer's thickness can miss; the barrier is that of this reacted interface", "in cell 1 the two interfaces together hold much more O than the semiconductor's formula gives, as the search could add and remove atoms; a real contact with less O to draw on could have another barrier", "a negative interface energy may mean that the two crystals gain by reacting, or may come from where a free chemical potential was put in its range. The barrier is that of the arrangements found, and another search could give a different one", "the search could add or remove atoms at the chemical potentials given, as if from a reservoir, and the interface energy includes what that gained; had the two crystals been their only source, with pure elements left over, the same cells would give 0.52 J/m², or less if those elements reacted in turn"]}, "run_times": ["structure search with the learned potential PET-MAD (124 atoms): 614 s on 16 vCPUs (AMD EPYC).", "r²SCAN relaxation in our DFT code (124 atoms): 427 s on 16 vCPUs (Intel Xeon).", "r²SCAN single point in our DFT code (124 atoms): 891 s on 16 vCPUs (Intel Xeon)."]}